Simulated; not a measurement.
{"material": "amorphous Al₀.₉In₀.₁O₁.₂₉N₀.₁₄ on GaN", "family": "amorphous insulators on GaN and silicon carbide", "design": {"channel": "GaN", "host": "Al", "guest": "In", "share": 0.1, "nitrogen": 0.1}, "what": "one periodic stack of amorphous Al₀.₉In₀.₁O₁.₂₉N₀.₁₄ and GaN(0001), with two interfaces", "formula": "Al49Ga120In5H18N128O78", "method": "Quenched from the melt with the learned potential PET-MAD, and partly relaxed in r²SCAN with the channel's inner planes held. The barriers use this stack's line-up, HSE06 edges for the channel, and dielectric-dependent PBE0 edges for the vibrating glass. The channel is two mirrored halves, whose backs are capped with hydrogen and face each other across a gap.", "check_against_measurements": {"summary": "Barriers for holes were compared with 18 photoemission values from three groups, mostly of simple oxides on GaN. A change of insulator within one group's values was 0.63 eV off, against 1.03 eV for predicting no change, but among the metal oxides alone it was hardly better than predicting no change. Barriers for electrons failed the same check (1.6 eV off, no better than no change), and oxynitrides, the interface's own dipole and the other properties are unchecked.", "properties": {"barrier for holes": {"bar": "missed, with an error in a change of 0.63 eV, where 0.5 was allowed and predicting no change gives 1.03", "least_change_taken_as_resolved": "0.65 eV"}}, "failed": {"barrier for electrons": "an error in a change of 1.63 eV, against a bar of 0.50 and 1.60 for predicting no change"}}, "known_limit": "Against 12 measured cases on GaN and SiC, ten of this method's conduction edges were within about 0.8 eV, as often high as low. MgO's was about 3 eV too low, and that of an oxide of Al and Ti 1.5 eV too high. So a change in the barrier for electrons between insulators was no better than predicting none.", "caveats": ["By our own rule, a cell is partly crystallised if its cations' strongest Bragg peak is over half a perfect crystal's. Glassy ones have 0.15 to 0.4 of it, and some lie between.", "The hybrid's gaps of these glasses can miss those of real films by about 2 eV either way. Silica's is 9.9 eV against a measured 8.9 (Afanas'ev and Stesmans, 2000), and MgO's barriers on GaN are 2.3 eV for holes and 0.1 for electrons, against a measured 1.2 and 2.8 (Supardan and colleagues, 2019)."], "against_photoemission": "This very pair wasn't compared. In the check's Al₂O₃ on GaN, the insulator's conduction edge over the channel's valence edge is 0.13 eV above the median of 3 series of measurements (whose values span 0.8 eV), and the barrier for holes is within 0.1 eV of the median of 2 series of measurements (whose values span 0.8 eV). Nitrogen moves the valence edge, and this design may miss by another amount.", "quench_ps": 13.8, "partly_crystallised": false, "strongest_bragg_peak_of_the_cations": 0.213, "barriers_ev": {"electrons": 1.672, "holes": 0.731}, "r2scan_gap_at_one_k_point_ev": 1.265, "largest_force_left_ev_angstrom": 0.328, "structure_from_learned_potential": {"lattice_angstrom": [[9.567, 5.524, 0.0], [-9.567, 5.524, 0.0], [0.0, 0.0, 46.323]], "sites_fractional": [["Ga", 0.002, 0.5013, 0.6068], ["Ga", 0.1689, 0.8363, 0.6045], ["Ga", 0.0058, 0.0025, 0.6078], ["Ga", 0.1653, 0.3306, 0.6068], ["Ga", 0.333, 0.672, 0.6037], ["Ga", 0.3331, 0.1666, 0.6019], ["Ga", 0.5024, 0.4991, 0.6053], ["Ga", 0.6627, 0.8235, 0.6077], ["Ga", 0.5005, 0.9979, 0.6058], ["Ga", 0.6639, 0.3279, 0.6036], ["Ga", 0.8379, 0.6698, 0.6026], ["Ga", 0.8344, 0.1671, 0.6078], ["N", 0.1645, 0.667, 0.5914], ["N", 0.3371, 0.0, 0.5907], ["N", 0.1658, 0.1672, 0.5906], ["N", 0.3353, 0.502, 0.5934], ["N", 0.5046, 0.8344, 0.5917], ["N", 0.501, 0.3355, 0.5905], ["N", 0.6675, 0.6635, 0.591], ["N", 0.8325, 0.9952, 0.5951], ["N", 0.6666, 0.1626, 0.5913], ["N", 0.8338, 0.4975, 0.5925], ["N", 0.0038, 0.8375, 0.5912], ["N", 0.9993, 0.3347, 0.5926], ["Ga", 0.1658, 0.6664, 0.5493], ["Ga", 0.3344, 0.9998, 0.549], ["Ga", 0.1655, 0.1666, 0.5493], ["Ga", 0.3333, 0.4995, 0.5502], ["Ga", 0.5015, 0.8342, 0.5496], ["Ga", 0.5004, 0.3342, 0.5488], ["Ga", 0.6662, 0.6665, 0.5492], ["Ga", 0.8334, 0.9993, 0.5512], ["Ga", 0.6668, 0.1654, 0.5496], ["Ga", 0.8339, 0.4993, 0.5496], ["Ga", 0.0013, 0.8353, 0.5493], ["Ga", 0.9995, 0.3333, 0.5504], ["N", 0.0, 0.5, 0.5358], ["N", 0.1667, 0.8333, 0.5358], ["N", 0.0, 0.0, 0.5358], ["N", 0.1667, 0.3333, 0.5358], ["N", 0.3333, 0.6667, 0.5358], ["N", 0.3333, 0.1667, 0.5358], ["N", 0.5, 0.5, 0.5358], ["N", 0.6667, 0.8333, 0.5358], ["N", 0.5, 0.0, 0.5358], ["N", 0.6667, 0.3333, 0.5358], ["N", 0.8333, 0.6667, 0.5358], ["N", 0.8333, 0.1667, 0.5358], ["Ga", 0.0, 0.5, 0.4936], ["Ga", 0.1667, 0.8333, 0.4936], ["Ga", 0.0, 0.0, 0.4936], ["Ga", 0.1667, 0.3333, 0.4936], ["Ga", 0.3333, 0.6667, 0.4936], ["Ga", 0.3333, 0.1667, 0.4936], ["Ga", 0.5, 0.5, 0.4936], ["Ga", 0.6667, 0.8333, 0.4936], ["Ga", 0.5, 0.0, 0.4936], ["Ga", 0.6667, 0.3333, 0.4936], ["Ga", 0.8333, 0.6667, 0.4936], ["Ga", 0.8333, 0.1667, 0.4936], ["N", 0.1667, 0.6667, 0.4797], ["N", 0.3333, 1.0, 0.4797], ["N", 0.1667, 0.1667, 0.4797], ["N", 0.3333, 0.5, 0.4797], ["N", 0.5, 0.8333, 0.4797], ["N", 0.5, 0.3333, 0.4797], ["N", 0.6667, 0.6667, 0.4797], ["N", 0.8333, 1.0, 0.4797], ["N", 0.6667, 0.1667, 0.4797], ["N", 0.8333, 0.5, 0.4797], ["N", 0.0, 0.8333, 0.4797], ["N", 1.0, 0.3333, 0.4797], ["Ga", 0.1667, 0.6667, 0.4375], ["Ga", 0.3333, 1.0, 0.4375], ["Ga", 0.1667, 0.1667, 0.4375], ["Ga", 0.3333, 0.5, 0.4375], ["Ga", 0.5, 0.8333, 0.4375], ["Ga", 0.5, 0.3333, 0.4375], ["Ga", 0.6667, 0.6667, 0.4375], ["Ga", 0.8333, 1.0, 0.4375], ["Ga", 0.6667, 0.1667, 0.4375], ["Ga", 0.8333, 0.5, 0.4375], ["Ga", 0.0, 0.8333, 0.4375], ["Ga", 1.0, 0.3333, 0.4375], ["N", 0.0, 0.5, 0.4237], ["N", 0.1667, 0.8333, 0.4237], ["N", 0.0, 0.0, 0.4237], ["N", 0.1667, 0.3333, 0.4237], ["N", 0.3333, 0.6667, 0.4237], ["N", 0.3333, 0.1667, 0.4237], ["N", 0.5, 0.5, 0.4237], ["N", 0.6667, 0.8333, 0.4237], ["N", 0.5, 0.0, 0.4237], ["N", 0.6667, 0.3333, 0.4237], ["N", 0.8333, 0.6667, 0.4237], ["N", 0.8333, 0.1667, 0.4237], ["Ga", 0.0, 0.5, 0.3814], ["Ga", 0.1667, 0.8333, 0.3814], ["Ga", 0.0, 0.0, 0.3814], ["Ga", 0.1667, 0.3333, 0.3814], ["Ga", 0.3333, 0.6667, 0.3814], ["Ga", 0.3333, 0.1667, 0.3814], ["Ga", 0.5, 0.5, 0.3814], ["Ga", 0.6667, 0.8333, 0.3814], ["Ga", 0.5, 0.0, 0.3814], ["Ga", 0.6667, 0.3333, 0.3814], ["Ga", 0.8333, 0.6667, 0.3814], ["Ga", 0.8333, 0.1667, 0.3814], ["N", 0.1667, 0.6667, 0.3676], ["N", 0.3333, 1.0, 0.3676], ["N", 0.1667, 0.1667, 0.3676], ["N", 0.3333, 0.5, 0.3676], ["N", 0.5, 0.8333, 0.3676], ["N", 0.5, 0.3333, 0.3676], ["N", 0.6667, 0.6667, 0.3676], ["N", 0.8333, 1.0, 0.3676], ["N", 0.6667, 0.1667, 0.3676], ["N", 0.8333, 0.5, 0.3676], ["N", 0.0, 0.8333, 0.3676], ["N", 1.0, 0.3333, 0.3676], ["H", 0.3333, 1.0, 0.3456], ["H", 0.1667, 0.1667, 0.3456], ["H", 0.3333, 0.5, 0.3456], ["H", 0.5, 0.8333, 0.3456], ["H", 0.6667, 0.6667, 0.3456], ["H", 0.6667, 0.1667, 0.3456], ["H", 0.8333, 0.5, 0.3456], ["H", 0.0, 0.8333, 0.3456], ["H", 1.0, 0.3333, 0.3456], ["Ga", 0.9951, 0.4938, 0.9993], ["Ga", 0.1649, 0.8328, 0.0041], ["Ga", 0.0051, 0.0073, 0.9978], ["Ga", 0.1632, 0.3316, 0.0001], ["Ga", 0.3359, 0.6686, 0.9948], ["Ga", 0.3343, 0.1742, 0.9999], ["Ga", 0.4996, 0.5006, 0.0016], ["Ga", 0.6686, 0.833, 0.0023], ["Ga", 0.5012, 0.9973, 0.0022], ["Ga", 0.6605, 0.3313, 0.0022], ["Ga", 0.8328, 0.664, 0.0018], ["Ga", 0.8281, 0.1649, 0.0036], ["N", 0.1647, 0.6638, 0.0114], ["N", 0.3322, 0.0018, 0.0121], ["N", 0.1683, 0.17, 0.0149], ["N", 0.3305, 0.5017, 0.0122], ["N", 0.4982, 0.829, 0.0144], ["N", 0.4974, 0.3352, 0.0157], ["N", 0.6684, 0.6662, 0.015], ["N", 0.8359, 0.0004, 0.0139], ["N", 0.6623, 0.1651, 0.0164], ["N", 0.8334, 0.4979, 0.0139], ["N", 0.9992, 0.8346, 0.0131], ["N", 0.9989, 0.334, 0.0145], ["Ga", 0.1672, 0.665, 0.0555], ["Ga", 0.3343, 0.0018, 0.0563], ["Ga", 0.1669, 0.1674, 0.0562], ["Ga", 0.3327, 0.5005, 0.0551], ["Ga", 0.4992, 0.8317, 0.0561], ["Ga", 0.4994, 0.3336, 0.0569], ["Ga", 0.6665, 0.6662, 0.0568], ["Ga", 0.8343, 0.9999, 0.0562], ["Ga", 0.6662, 0.1667, 0.0574], ["Ga", 0.8336, 0.4994, 0.0563], ["Ga", 0.9992, 0.8343, 0.0563], ["Ga", 0.0007, 0.3339, 0.0565], ["N", 0.0, 0.5, 0.0699], ["N", 0.1667, 0.8333, 0.0699], ["N", 0.0, 0.0, 0.0699], ["N", 0.1667, 0.3333, 0.0699], ["N", 0.3333, 0.6667, 0.0699], ["N", 0.3333, 0.1667, 0.0699], ["N", 0.5, 0.5, 0.0699], ["N", 0.6667, 0.8333, 0.0699], ["N", 0.5, 0.0, 0.0699], ["N", 0.6667, 0.3333, 0.0699], ["N", 0.8333, 0.6667, 0.0699], ["N", 0.8333, 0.1667, 0.0699], ["Ga", 0.0, 0.5, 0.1121], ["Ga", 0.1667, 0.8333, 0.1121], ["Ga", 0.0, 0.0, 0.1121], ["Ga", 0.1667, 0.3333, 0.1121], ["Ga", 0.3333, 0.6667, 0.1121], ["Ga", 0.3333, 0.1667, 0.1121], ["Ga", 0.5, 0.5, 0.1121], ["Ga", 0.6667, 0.8333, 0.1121], ["Ga", 0.5, 0.0, 0.1121], ["Ga", 0.6667, 0.3333, 0.1121], ["Ga", 0.8333, 0.6667, 0.1121], ["Ga", 0.8333, 0.1667, 0.1121], ["N", 0.1667, 0.6667, 0.126], ["N", 0.3333, 1.0, 0.126], ["N", 0.1667, 0.1667, 0.126], ["N", 0.3333, 0.5, 0.126], ["N", 0.5, 0.8333, 0.126], ["N", 0.5, 0.3333, 0.126], ["N", 0.6667, 0.6667, 0.126], ["N", 0.8333, 1.0, 0.126], ["N", 0.6667, 0.1667, 0.126], ["N", 0.8333, 0.5, 0.126], ["N", 0.0, 0.8333, 0.126], ["N", 1.0, 0.3333, 0.126], ["Ga", 0.1667, 0.6667, 0.1682], ["Ga", 0.3333, 1.0, 0.1682], ["Ga", 0.1667, 0.1667, 0.1682], ["Ga", 0.3333, 0.5, 0.1682], ["Ga", 0.5, 0.8333, 0.1682], ["Ga", 0.5, 0.3333, 0.1682], ["Ga", 0.6667, 0.6667, 0.1682], ["Ga", 0.8333, 1.0, 0.1682], ["Ga", 0.6667, 0.1667, 0.1682], ["Ga", 0.8333, 0.5, 0.1682], ["Ga", 0.0, 0.8333, 0.1682], ["Ga", 1.0, 0.3333, 0.1682], ["N", 0.0, 0.5, 0.182], ["N", 0.1667, 0.8333, 0.182], ["N", 0.0, 0.0, 0.182], ["N", 0.1667, 0.3333, 0.182], ["N", 0.3333, 0.6667, 0.182], ["N", 0.3333, 0.1667, 0.182], ["N", 0.5, 0.5, 0.182], ["N", 0.6667, 0.8333, 0.182], ["N", 0.5, 0.0, 0.182], ["N", 0.6667, 0.3333, 0.182], ["N", 0.8333, 0.6667, 0.182], ["N", 0.8333, 0.1667, 0.182], ["Ga", 0.0, 0.5, 0.2243], ["Ga", 0.1667, 0.8333, 0.2243], ["Ga", 0.0, 0.0, 0.2243], ["Ga", 0.1667, 0.3333, 0.2243], ["Ga", 0.3333, 0.6667, 0.2243], ["Ga", 0.3333, 0.1667, 0.2243], ["Ga", 0.5, 0.5, 0.2243], ["Ga", 0.6667, 0.8333, 0.2243], ["Ga", 0.5, 0.0, 0.2243], ["Ga", 0.6667, 0.3333, 0.2243], ["Ga", 0.8333, 0.6667, 0.2243], ["Ga", 0.8333, 0.1667, 0.2243], ["N", 0.1667, 0.6667, 0.2381], ["N", 0.3333, 1.0, 0.2381], ["N", 0.1667, 0.1667, 0.2381], ["N", 0.3333, 0.5, 0.2381], ["N", 0.5, 0.8333, 0.2381], ["N", 0.5, 0.3333, 0.2381], ["N", 0.6667, 0.6667, 0.2381], ["N", 0.8333, 1.0, 0.2381], ["N", 0.6667, 0.1667, 0.2381], ["N", 0.8333, 0.5, 0.2381], ["N", 0.0, 0.8333, 0.2381], ["N", 1.0, 0.3333, 0.2381], ["H", 0.3333, 1.0, 0.2601], ["H", 0.1667, 0.1667, 0.2601], ["H", 0.3333, 0.5, 0.2601], ["H", 0.5, 0.8333, 0.2601], ["H", 0.6667, 0.6667, 0.2601], ["H", 0.6667, 0.1667, 0.2601], ["H", 0.8333, 0.5, 0.2601], ["H", 0.0, 0.8333, 0.2601], ["H", 1.0, 0.3333, 0.2601], ["N", 0.3693, 0.7074, 0.9556], ["O", 0.3575, 0.2101, 0.7466], ["Al", 0.6665, 0.8271, 0.711], ["Al", 0.3304, 0.8605, 0.6654], ["O", 0.0883, 0.232, 0.8676], ["Al", 0.1797, 0.1871, 0.9429], ["Al", 0.7085, 0.0788, 0.7385], ["O", 0.3495, 0.6177, 0.7464], ["O", 0.0941, 0.8484, 0.7965], ["O", 0.9827, 0.7184, 0.6967], ["O", 0.4911, 0.2792, 0.696], ["Al", 0.356, 0.4987, 0.8124], ["O", 0.5773, 0.3807, 0.9125], ["Al", 0.2079, 0.0233, 0.6617], ["N", 0.8712, 0.5604, 0.8093], ["Al", 0.8333, 0.6649, 0.7204], ["Al", 0.5398, 0.8555, 0.9457], ["Al", 0.3368, 0.6488, 0.7116], ["O", 0.8375, 0.9672, 0.8923], ["O", 0.7718, 0.7898, 0.8043], ["O", 0.3126, 0.3515, 0.9194], ["O", 0.9941, 0.4444, 0.7006], ["O", 0.8787, 0.5821, 0.904], ["O", 0.1465, 0.322, 0.6452], ["O", 0.5024, 0.7405, 0.6949], ["O", 0.626, 0.3019, 0.9641], ["Al", 0.7314, 0.7929, 0.8834], ["O", 0.0613, 0.8893, 0.877], ["Al", 0.4581, 0.3668, 0.9388], ["O", 0.5294, 0.5054, 0.768], ["Al", 0.7075, 0.5263, 0.8871], ["Al", 0.0965, 0.1828, 0.6695], ["Al", 0.4402, 0.6459, 0.6621], ["O", 0.7214, 0.0015, 0.7075], ["O", 0.052, 0.0252, 0.6467], ["O", 0.8463, 0.6848, 0.6424], ["O", 0.671, 0.6611, 0.9108], ["O", 0.2708, 0.3603, 0.7865], ["Al", 0.6693, 0.363, 0.7059], ["Al", 0.918, 0.6075, 0.666], ["N", 0.1956, 0.7284, 0.8816], ["In", 0.9284, 0.7572, 0.8299], ["O", 0.3189, 0.9924, 0.6876], ["O", 0.5405, 0.0031, 0.9631], ["O", 0.7297, 0.7159, 0.6981], ["O", 0.5992, 0.9143, 0.9116], ["O", 0.3378, 0.2602, 0.8645], ["Al", 0.5723, 0.0779, 0.7885], ["O", 0.6143, 0.7365, 0.6452], ["O", 0.6365, 0.8107, 0.8544], ["O", 0.2031, 0.1346, 0.6899], ["O", 0.0686, 0.6517, 0.7457], ["O", 0.5659, 0.0805, 0.7517], ["Al", 0.0585, 0.9025, 0.7614], ["O", 0.6501, 0.7944, 0.7496], ["O", 0.6656, 0.8122, 0.9622], ["O", 0.3386, 0.2211, 0.9612], ["O", 0.7117, 0.2359, 0.6926], ["Al", 0.6447, 0.6835, 0.832], ["Al", 0.655, 0.1743, 0.9503], ["O", 0.8056, 0.1741, 0.6461], ["N", 0.7687, 0.6763, 0.8603], ["O", 0.8008, 0.0544, 0.768], ["O", 0.9265, 0.204, 0.914], ["O", 0.9719, 0.4683, 0.9566], ["O", 0.7398, 0.2307, 0.7994], ["O", 0.2716, 0.9941, 0.8463], ["Al", 0.9686, 0.302, 0.9459], ["O", 0.1421, 0.1039, 0.9079], ["O", 0.0105, 0.0237, 0.7732], ["O", 0.4489, 0.8812, 0.8506], ["O", 0.4427, 0.677, 0.7995], ["Al", 0.2335, 0.0739, 0.8774], ["Al", 0.5594, 0.2297, 0.8928], ["Al", 0.2678, 0.3657, 0.8824], ["Al", 0.9978, 0.1112, 0.895], ["O", 0.3873, 0.9596, 0.797], ["O", 0.994, 0.431, 0.8501], ["Al", 0.9256, 0.5925, 0.941], ["In", 0.2473, 0.6586, 0.92], ["Al", 0.3321, 0.9076, 0.8697], ["O", 0.2872, 0.5185, 0.683], ["O", 0.1196, 0.3075, 0.9603], ["O", 0.0905, 0.7374, 0.9345], ["N", 0.6364, 0.3535, 0.8622], ["Al", 0.3186, 0.1178, 0.7149], ["O", 0.8506, 0.2589, 0.7379], ["O", 0.1833, 0.9352, 0.7352], ["O", 0.7384, 0.1135, 0.8619], ["O", 0.5168, 0.4827, 0.6488], ["O", 0.3392, 0.7054, 0.6432], ["O", 0.8136, 0.1904, 0.9645], ["O", 0.5974, 0.9488, 0.8072], ["Al", 0.4918, 0.3461, 0.8391], ["O", 0.2225, 0.4575, 0.8369], ["O", 0.6177, 0.2854, 0.6424], ["Al", 0.8123, 0.8962, 0.7715], ["Al", 0.6892, 0.6329, 0.6627], ["O", 0.6705, 0.1859, 0.913], ["Al", 0.6777, 0.6684, 0.9479], ["O", 0.2349, 0.5103, 0.8884], ["Al", 0.1778, 0.5789, 0.8565], ["O", 0.9924, 0.1913, 0.6946], ["O", 0.338, 0.1744, 0.6416], ["Al", 0.4077, 0.8164, 0.8128], ["N", 0.2363, 0.7192, 0.6939], ["Al", 0.05, 0.7481, 0.8965], ["Al", 0.4014, 0.3119, 0.7762], ["O", 0.742, 0.5049, 0.6796], ["Al", 0.6495, 0.1549, 0.6585], ["O", 0.1925, 0.8659, 0.6439], ["Al", 0.4981, 0.6489, 0.7642], ["O", 0.0477, 0.0349, 0.9607], ["In", 0.792, 0.37, 0.8348], ["O", 0.0168, 0.5422, 0.6477], ["O", 0.9994, 0.2193, 0.8072], ["O", 0.5, 0.9922, 0.6474], ["Al", 0.4841, 0.3092, 0.6591], ["O", 0.5261, 0.3065, 0.8019], ["In", 0.072, 0.6214, 0.7905], ["Al", 0.0503, 0.3135, 0.8395], ["O", 0.8208, 0.6466, 0.9611], ["Al", 0.1365, 0.5372, 0.6751], ["Al", 0.2581, 0.9921, 0.8092], ["Al", 0.1432, 0.7778, 0.7169], ["Al", 0.6311, 0.9598, 0.8441], ["Al", 0.9454, 0.4611, 0.7383], ["O", 0.9983, 0.4227, 0.7732], ["O", 0.885, 0.7872, 0.7497], ["In", 0.7069, 0.4881, 0.7786], ["Al", 0.8852, 0.2379, 0.7792], ["N", 0.4977, 0.5092, 0.8334], ["O", 0.532, 0.5149, 0.9618], ["O", 0.3898, 0.066, 0.8929], ["N", 0.7774, 0.4815, 0.7359], ["Al", 0.7417, 0.0754, 0.8988], ["Al", 0.1259, 0.1829, 0.7908], ["O", 0.2243, 0.69, 0.8224], ["O", 0.251, 0.141, 0.8021], ["Al", 0.8817, 0.2506, 0.6986]]}, "structure_after_r2scan": {"lattice_angstrom": [[9.567, 5.524, 0.0], [-9.567, 5.524, 0.0], [0.0, 0.0, 46.323]], "sites_fractional": [["Ga", 0.0012, 0.5014, 0.6072], ["Ga", 0.1683, 0.8367, 0.6047], ["Ga", 0.0057, 0.0034, 0.608], ["Ga", 0.1647, 0.3312, 0.607], ["Ga", 0.3324, 0.6731, 0.6036], ["Ga", 0.3329, 0.1666, 0.6018], ["Ga", 0.5023, 0.4987, 0.6056], ["Ga", 0.6618, 0.8233, 0.6073], ["Ga", 0.5001, 0.9982, 0.6061], ["Ga", 0.6634, 0.3275, 0.6034], ["Ga", 0.8371, 0.6704, 0.6029], ["Ga", 0.8329, 0.1658, 0.6072], ["N", 0.1631, 0.6671, 0.5914], ["N", 0.3367, 0.9998, 0.5907], ["N", 0.1658, 0.168, 0.5907], ["N", 0.3352, 0.5028, 0.5935], ["N", 0.5047, 0.8353, 0.5914], ["N", 0.5006, 0.3351, 0.5902], ["N", 0.6669, 0.6636, 0.5909], ["N", 0.8324, 0.9945, 0.5947], ["N", 0.6656, 0.1625, 0.5908], ["N", 0.8336, 0.4982, 0.5926], ["N", 0.0033, 0.838, 0.5913], ["N", 0.9986, 0.3351, 0.5926], ["Ga", 0.1654, 0.6664, 0.5495], ["Ga", 0.3344, 0.9997, 0.5492], ["Ga", 0.1655, 0.1668, 0.5494], ["Ga", 0.3333, 0.4995, 0.5504], ["Ga", 0.5018, 0.8347, 0.5496], ["Ga", 0.5003, 0.3341, 0.5488], ["Ga", 0.6662, 0.6665, 0.5493], ["Ga", 0.8333, 0.999, 0.5512], ["Ga", 0.6665, 0.1652, 0.5495], ["Ga", 0.834, 0.4994, 0.5499], ["Ga", 0.0012, 0.8354, 0.5496], ["Ga", 0.9995, 0.3336, 0.5505], ["N", 0.0, 0.5, 0.5358], ["N", 0.1667, 0.8333, 0.5358], ["N", 0.0, 0.0, 0.5358], ["N", 0.1667, 0.3333, 0.5358], ["N", 0.3333, 0.6667, 0.5358], ["N", 0.3333, 0.1667, 0.5358], ["N", 0.5, 0.5, 0.5358], ["N", 0.6667, 0.8333, 0.5358], ["N", 0.5, 0.0, 0.5358], ["N", 0.6667, 0.3333, 0.5358], ["N", 0.8333, 0.6667, 0.5358], ["N", 0.8333, 0.1667, 0.5358], ["Ga", 0.0, 0.5, 0.4936], ["Ga", 0.1667, 0.8333, 0.4936], ["Ga", 0.0, 0.0, 0.4936], ["Ga", 0.1667, 0.3333, 0.4936], ["Ga", 0.3333, 0.6667, 0.4936], ["Ga", 0.3333, 0.1667, 0.4936], ["Ga", 0.5, 0.5, 0.4936], ["Ga", 0.6667, 0.8333, 0.4936], ["Ga", 0.5, 0.0, 0.4936], ["Ga", 0.6667, 0.3333, 0.4936], ["Ga", 0.8333, 0.6667, 0.4936], ["Ga", 0.8333, 0.1667, 0.4936], ["N", 0.1667, 0.6667, 0.4797], ["N", 0.3333, 1.0, 0.4797], ["N", 0.1667, 0.1667, 0.4797], ["N", 0.3333, 0.5, 0.4797], ["N", 0.5, 0.8333, 0.4797], ["N", 0.5, 0.3333, 0.4797], ["N", 0.6667, 0.6667, 0.4797], ["N", 0.8333, 1.0, 0.4797], ["N", 0.6667, 0.1667, 0.4797], ["N", 0.8333, 0.5, 0.4797], ["N", 0.0, 0.8333, 0.4797], ["N", 1.0, 0.3333, 0.4797], ["Ga", 0.1667, 0.6667, 0.4375], ["Ga", 0.3333, 1.0, 0.4375], ["Ga", 0.1667, 0.1667, 0.4375], ["Ga", 0.3333, 0.5, 0.4375], ["Ga", 0.5, 0.8333, 0.4375], ["Ga", 0.5, 0.3333, 0.4375], ["Ga", 0.6667, 0.6667, 0.4375], ["Ga", 0.8333, 1.0, 0.4375], ["Ga", 0.6667, 0.1667, 0.4375], ["Ga", 0.8333, 0.5, 0.4375], ["Ga", 0.0, 0.8333, 0.4375], ["Ga", 1.0, 0.3333, 0.4375], ["N", 0.0, 0.5, 0.4237], ["N", 0.1667, 0.8333, 0.4237], ["N", 0.0, 0.0, 0.4237], ["N", 0.1667, 0.3333, 0.4237], ["N", 0.3333, 0.6667, 0.4237], ["N", 0.3333, 0.1667, 0.4237], ["N", 0.5, 0.5, 0.4237], ["N", 0.6667, 0.8333, 0.4237], ["N", 0.5, 0.0, 0.4237], ["N", 0.6667, 0.3333, 0.4237], ["N", 0.8333, 0.6667, 0.4237], ["N", 0.8333, 0.1667, 0.4237], ["Ga", 0.0, 0.5, 0.3814], ["Ga", 0.1667, 0.8333, 0.3814], ["Ga", 0.0, 0.0, 0.3814], ["Ga", 0.1667, 0.3333, 0.3814], ["Ga", 0.3333, 0.6667, 0.3814], ["Ga", 0.3333, 0.1667, 0.3814], ["Ga", 0.5, 0.5, 0.3814], ["Ga", 0.6667, 0.8333, 0.3814], ["Ga", 0.5, 0.0, 0.3814], ["Ga", 0.6667, 0.3333, 0.3814], ["Ga", 0.8333, 0.6667, 0.3814], ["Ga", 0.8333, 0.1667, 0.3814], ["N", 0.1667, 0.6667, 0.3676], ["N", 0.3333, 1.0, 0.3676], ["N", 0.1667, 0.1667, 0.3676], ["N", 0.3333, 0.5, 0.3676], ["N", 0.5, 0.8333, 0.3676], ["N", 0.5, 0.3333, 0.3676], ["N", 0.6667, 0.6667, 0.3676], ["N", 0.8333, 1.0, 0.3676], ["N", 0.6667, 0.1667, 0.3676], ["N", 0.8333, 0.5, 0.3676], ["N", 0.0, 0.8333, 0.3676], ["N", 1.0, 0.3333, 0.3676], ["H", 0.3333, 1.0, 0.3456], ["H", 0.1667, 0.1667, 0.3456], ["H", 0.3333, 0.5, 0.3456], ["H", 0.5, 0.8333, 0.3456], ["H", 0.6667, 0.6667, 0.3456], ["H", 0.6667, 0.1667, 0.3456], ["H", 0.8333, 0.5, 0.3456], ["H", 0.0, 0.8333, 0.3456], ["H", 1.0, 0.3333, 0.3456], ["Ga", 0.9972, 0.4941, 0.0005], ["Ga", 0.1544, 0.8219, 0.9933], ["Ga", 0.0073, 0.0079, 0.9967], ["Ga", 0.1634, 0.3326, 0.0003], ["Ga", 0.3374, 0.6692, 0.9951], ["Ga", 0.3331, 0.1703, 0.9998], ["Ga", 0.4989, 0.5007, 0.0022], ["Ga", 0.669, 0.8343, 0.003], ["Ga", 0.4969, 0.9973, 0.0022], ["Ga", 0.6595, 0.3324, 0.0028], ["Ga", 0.8307, 0.6668, 0.0035], ["Ga", 0.8273, 0.164, 0.0035], ["N", 0.1657, 0.6648, 0.0109], ["N", 0.3237, 0.9937, 0.0104], ["N", 0.1687, 0.1709, 0.0146], ["N", 0.3304, 0.5016, 0.0126], ["N", 0.499, 0.8314, 0.0146], ["N", 0.4959, 0.3342, 0.016], ["N", 0.6656, 0.6668, 0.0161], ["N", 0.8378, 0.0015, 0.0138], ["N", 0.6615, 0.1655, 0.0162], ["N", 0.8331, 0.4985, 0.0143], ["N", 0.0014, 0.8361, 0.0121], ["N", 0.9978, 0.3321, 0.0148], ["Ga", 0.1677, 0.6678, 0.0544], ["Ga", 0.3304, 0.9985, 0.0546], ["Ga", 0.1668, 0.1674, 0.0559], ["Ga", 0.3324, 0.5007, 0.0552], ["Ga", 0.4991, 0.8321, 0.0562], ["Ga", 0.4988, 0.3332, 0.057], ["Ga", 0.6663, 0.6665, 0.0574], ["Ga", 0.8352, 0.0001, 0.056], ["Ga", 0.6658, 0.1664, 0.0573], ["Ga", 0.8337, 0.4995, 0.0565], ["Ga", 0.0024, 0.8356, 0.055], ["Ga", 0.0006, 0.3338, 0.0566], ["N", 0.0, 0.5, 0.0699], ["N", 0.1667, 0.8333, 0.0699], ["N", 0.0, 0.0, 0.0699], ["N", 0.1667, 0.3333, 0.0699], ["N", 0.3333, 0.6667, 0.0699], ["N", 0.3333, 0.1667, 0.0699], ["N", 0.5, 0.5, 0.0699], ["N", 0.6667, 0.8333, 0.0699], ["N", 0.5, 0.0, 0.0699], ["N", 0.6667, 0.3333, 0.0699], ["N", 0.8333, 0.6667, 0.0699], ["N", 0.8333, 0.1667, 0.0699], ["Ga", 0.0, 0.5, 0.1121], ["Ga", 0.1667, 0.8333, 0.1121], ["Ga", 0.0, 0.0, 0.1121], ["Ga", 0.1667, 0.3333, 0.1121], ["Ga", 0.3333, 0.6667, 0.1121], ["Ga", 0.3333, 0.1667, 0.1121], ["Ga", 0.5, 0.5, 0.1121], ["Ga", 0.6667, 0.8333, 0.1121], ["Ga", 0.5, 0.0, 0.1121], ["Ga", 0.6667, 0.3333, 0.1121], ["Ga", 0.8333, 0.6667, 0.1121], ["Ga", 0.8333, 0.1667, 0.1121], ["N", 0.1667, 0.6667, 0.126], ["N", 0.3333, 1.0, 0.126], ["N", 0.1667, 0.1667, 0.126], ["N", 0.3333, 0.5, 0.126], ["N", 0.5, 0.8333, 0.126], ["N", 0.5, 0.3333, 0.126], ["N", 0.6667, 0.6667, 0.126], ["N", 0.8333, 1.0, 0.126], ["N", 0.6667, 0.1667, 0.126], ["N", 0.8333, 0.5, 0.126], ["N", 0.0, 0.8333, 0.126], ["N", 1.0, 0.3333, 0.126], ["Ga", 0.1667, 0.6667, 0.1682], ["Ga", 0.3333, 1.0, 0.1682], ["Ga", 0.1667, 0.1667, 0.1682], ["Ga", 0.3333, 0.5, 0.1682], ["Ga", 0.5, 0.8333, 0.1682], ["Ga", 0.5, 0.3333, 0.1682], ["Ga", 0.6667, 0.6667, 0.1682], ["Ga", 0.8333, 1.0, 0.1682], ["Ga", 0.6667, 0.1667, 0.1682], ["Ga", 0.8333, 0.5, 0.1682], ["Ga", 0.0, 0.8333, 0.1682], ["Ga", 1.0, 0.3333, 0.1682], ["N", 0.0, 0.5, 0.182], ["N", 0.1667, 0.8333, 0.182], ["N", 0.0, 0.0, 0.182], ["N", 0.1667, 0.3333, 0.182], ["N", 0.3333, 0.6667, 0.182], ["N", 0.3333, 0.1667, 0.182], ["N", 0.5, 0.5, 0.182], ["N", 0.6667, 0.8333, 0.182], ["N", 0.5, 0.0, 0.182], ["N", 0.6667, 0.3333, 0.182], ["N", 0.8333, 0.6667, 0.182], ["N", 0.8333, 0.1667, 0.182], ["Ga", 0.0, 0.5, 0.2243], ["Ga", 0.1667, 0.8333, 0.2243], ["Ga", 0.0, 0.0, 0.2243], ["Ga", 0.1667, 0.3333, 0.2243], ["Ga", 0.3333, 0.6667, 0.2243], ["Ga", 0.3333, 0.1667, 0.2243], ["Ga", 0.5, 0.5, 0.2243], ["Ga", 0.6667, 0.8333, 0.2243], ["Ga", 0.5, 0.0, 0.2243], ["Ga", 0.6667, 0.3333, 0.2243], ["Ga", 0.8333, 0.6667, 0.2243], ["Ga", 0.8333, 0.1667, 0.2243], ["N", 0.1667, 0.6667, 0.2381], ["N", 0.3333, 1.0, 0.2381], ["N", 0.1667, 0.1667, 0.2381], ["N", 0.3333, 0.5, 0.2381], ["N", 0.5, 0.8333, 0.2381], ["N", 0.5, 0.3333, 0.2381], ["N", 0.6667, 0.6667, 0.2381], ["N", 0.8333, 1.0, 0.2381], ["N", 0.6667, 0.1667, 0.2381], ["N", 0.8333, 0.5, 0.2381], ["N", 0.0, 0.8333, 0.2381], ["N", 1.0, 0.3333, 0.2381], ["H", 0.3333, 1.0, 0.2601], ["H", 0.1667, 0.1667, 0.2601], ["H", 0.3333, 0.5, 0.2601], ["H", 0.5, 0.8333, 0.2601], ["H", 0.6667, 0.6667, 0.2601], ["H", 0.6667, 0.1667, 0.2601], ["H", 0.8333, 0.5, 0.2601], ["H", 0.0, 0.8333, 0.2601], ["H", 1.0, 0.3333, 0.2601], ["N", 0.3821, 0.709, 0.9561], ["O", 0.3672, 0.2169, 0.7468], ["Al", 0.6643, 0.8301, 0.7114], ["Al", 0.3253, 0.8629, 0.6656], ["O", 0.0957, 0.2364, 0.8631], ["Al", 0.1915, 0.2054, 0.9432], ["Al", 0.6992, 0.0712, 0.7402], ["O", 0.3454, 0.6157, 0.7454], ["O", 0.0876, 0.8498, 0.7959], ["O", 0.9762, 0.7191, 0.6973], ["O", 0.491, 0.2795, 0.6954], ["Al", 0.3557, 0.5061, 0.8129], ["O", 0.6032, 0.399, 0.9141], ["Al", 0.2076, 0.0273, 0.6621], ["N", 0.8651, 0.5551, 0.8068], ["Al", 0.8272, 0.6661, 0.721], ["Al", 0.548, 0.8642, 0.9467], ["Al", 0.3356, 0.6571, 0.7115], ["O", 0.8511, 0.9845, 0.8923], ["O", 0.7628, 0.7918, 0.8047], ["O", 0.3406, 0.3714, 0.922], ["O", 0.9885, 0.4412, 0.702], ["O", 0.9065, 0.6134, 0.9102], ["O", 0.1431, 0.3237, 0.6452], ["O", 0.5013, 0.7605, 0.6948], ["O", 0.621, 0.3031, 0.9645], ["Al", 0.7426, 0.8095, 0.8848], ["O", 0.1616, 0.9254, 0.8982], ["Al", 0.4801, 0.3682, 0.9411], ["O", 0.5208, 0.5084, 0.7696], ["Al", 0.732, 0.5494, 0.8892], ["Al", 0.0958, 0.1865, 0.67], ["Al", 0.4401, 0.6663, 0.6623], ["O", 0.7301, 0.008, 0.7087], ["O", 0.0524, 0.0298, 0.6468], ["O", 0.8435, 0.6865, 0.6426], ["O", 0.6831, 0.6754, 0.9115], ["O", 0.2665, 0.3592, 0.7884], ["Al", 0.6686, 0.3635, 0.7054], ["Al", 0.9157, 0.6102, 0.6664], ["N", 0.1989, 0.7108, 0.889], ["In", 0.915, 0.7466, 0.8255], ["O", 0.3187, 0.9967, 0.6876], ["O", 0.5404, 0.0076, 0.9633], ["O", 0.7191, 0.712, 0.6983], ["O", 0.6115, 0.9244, 0.9131], ["O", 0.3543, 0.2696, 0.8653], ["Al", 0.5639, 0.0701, 0.7899], ["O", 0.608, 0.7329, 0.6449], ["O", 0.6343, 0.8175, 0.8576], ["O", 0.2044, 0.1404, 0.69], ["O", 0.0639, 0.6526, 0.7462], ["O", 0.5502, 0.0588, 0.7529], ["Al", 0.0549, 0.9076, 0.7613], ["O", 0.6438, 0.7963, 0.7497], ["O", 0.6727, 0.82, 0.9629], ["O", 0.3436, 0.2219, 0.9615], ["O", 0.7111, 0.2355, 0.6923], ["Al", 0.6454, 0.6955, 0.8344], ["Al", 0.6568, 0.1785, 0.951], ["O", 0.8004, 0.1629, 0.6452], ["N", 0.7888, 0.6998, 0.8616], ["O", 0.7905, 0.0514, 0.7698], ["O", 0.9359, 0.2242, 0.9127], ["O", 0.9663, 0.4651, 0.9584], ["O", 0.7296, 0.2289, 0.7989], ["O", 0.2386, 0.9824, 0.8492], ["Al", 0.9691, 0.3071, 0.9462], ["O", 0.1592, 0.1517, 0.9055], ["O", 0.0043, 0.0268, 0.7731], ["O", 0.4296, 0.88, 0.8541], ["O", 0.427, 0.6819, 0.7992], ["Al", 0.2612, 0.0934, 0.881], ["Al", 0.5847, 0.2508, 0.8924], ["Al", 0.2734, 0.3492, 0.8854], ["Al", 0.0043, 0.1359, 0.8923], ["O", 0.3794, 0.9632, 0.7996], ["O", 0.9873, 0.429, 0.8522], ["Al", 0.9234, 0.5954, 0.9473], ["In", 0.2884, 0.6285, 0.9183], ["Al", 0.308, 0.9015, 0.8748], ["O", 0.2913, 0.5303, 0.6819], ["O", 0.1262, 0.321, 0.9599], ["O", 0.0922, 0.7505, 0.9524], ["N", 0.6559, 0.3811, 0.863], ["Al", 0.3193, 0.1227, 0.7152], ["O", 0.8377, 0.2542, 0.7392], ["O", 0.1779, 0.9387, 0.7348], ["O", 0.7262, 0.1178, 0.8635], ["O", 0.5241, 0.4778, 0.6467], ["O", 0.3396, 0.7188, 0.6422], ["O", 0.8146, 0.1889, 0.9644], ["O", 0.5853, 0.9469, 0.811], ["Al", 0.5057, 0.3676, 0.8408], ["O", 0.2117, 0.4779, 0.8323], ["O", 0.6186, 0.2819, 0.6419], ["Al", 0.8065, 0.8971, 0.772], ["Al", 0.6837, 0.6287, 0.6627], ["O", 0.6858, 0.2013, 0.9145], ["Al", 0.6771, 0.6729, 0.9486], ["O", 0.2429, 0.4935, 0.8856], ["Al", 0.1697, 0.5798, 0.8576], ["O", 0.9964, 0.1989, 0.6954], ["O", 0.3382, 0.1749, 0.6413], ["Al", 0.3939, 0.818, 0.8158], ["N", 0.2283, 0.7197, 0.6938], ["Al", 0.0883, 0.7602, 0.9104], ["Al", 0.3927, 0.3066, 0.7781], ["O", 0.7397, 0.5041, 0.6791], ["Al", 0.6502, 0.153, 0.6585], ["O", 0.1892, 0.8696, 0.6438], ["Al", 0.4906, 0.6523, 0.7649], ["O", 0.0546, 0.0497, 0.9595], ["In", 0.7916, 0.3722, 0.8338], ["O", 0.0139, 0.5426, 0.6482], ["O", 0.9926, 0.2215, 0.8069], ["O", 0.4974, 0.9938, 0.6474], ["Al", 0.4864, 0.3073, 0.6586], ["O", 0.522, 0.3133, 0.8041], ["In", 0.0717, 0.6203, 0.7908], ["Al", 0.0536, 0.3251, 0.8379], ["O", 0.8119, 0.6465, 0.9635], ["Al", 0.1295, 0.5343, 0.6766], ["Al", 0.2465, 0.9898, 0.8118], ["Al", 0.1373, 0.7785, 0.7175], ["Al", 0.6121, 0.9589, 0.8481], ["Al", 0.9398, 0.4625, 0.739], ["O", 0.9938, 0.4216, 0.7732], ["O", 0.8799, 0.7905, 0.7499], ["In", 0.695, 0.4834, 0.7779], ["Al", 0.8773, 0.2371, 0.7796], ["N", 0.4981, 0.5234, 0.8349], ["O", 0.5361, 0.5187, 0.9631], ["O", 0.4213, 0.0913, 0.8906], ["N", 0.7721, 0.4821, 0.7356], ["Al", 0.7478, 0.0872, 0.8998], ["Al", 0.1194, 0.1836, 0.7916], ["O", 0.2079, 0.7036, 0.8259], ["O", 0.2449, 0.1376, 0.8009], ["Al", 0.8761, 0.2439, 0.7011]]}, "definitions": "The barrier for holes is the channel's valence edge less the insulator's, and that for electrons is the insulator's conduction edge less the channel's. By our own rule, the glass's valence edge passes over one filled level for every 20 anions, which in oxides usually puts it 0.2 to 0.7 eV under the highest, and with nitrogen can put it further. Its conduction edge passes over up to as many empty levels that are spread over fewer than ten atoms.", "run_times": ["r²SCAN and HSE06 on the channel's crystal (4 atoms): 11 s on 16 vCPUs (Intel Xeon).", "melt, quench and vibrations of the glass with PET-MAD, 6 runs (124 atoms): 2,678 to 4,357 s each on 4 vCPUs (AMD EPYC).", "r²SCAN relaxation of the glass in the DFT code, 6 runs (124 atoms): 111 to 224 s each on 16 vCPUs (AMD EPYC, Intel Xeon).", "levels of the glass in the DFT code, once with HSE06 and twice with dielectric-dependent PBE0, 6 runs (124 atoms): 157 to 560 s each on 16 vCPUs (AMD EPYC, Intel Xeon).", "melt and quench of the insulator on the channel with PET-MAD, 10 runs (308 atoms): 1,032 to 2,370 s each on 16 vCPUs (AMD EPYC, Intel Xeon).", "r²SCAN relaxation of the stack in the DFT code, 10 runs (398 atoms): 231 to 780 s each on 16 vCPUs (AMD EPYC, Intel Xeon)."]}